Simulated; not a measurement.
{"formula": "Fe2Ni8Sn", "space_group": "C2/m", "property": "relaxed structure and formation energy", "method": {"name": "r²SCAN", "program": "dft", "known_error": "On magnetic metals in our tests, it missed measured formation enthalpies by 0.08 eV per atom and volumes by 2% on average. Its competing phases and elements may have used any of our builds. Put on one zero, their energies agreed within 0.13 meV per atom in nine of ten, but about one magnetic run in fifty ended in another state."}, "notes": ["A learned potential took the relaxation's first steps, and DFT finished it. No distortion of lower symmetry was looked for, except any that an order of spins or orbitals brings, so the crystal may be unstable against one.", "The values with spin–orbit coupling rest on a further run, with no atom moved and the spins started along c. All the others leave it out.", "The hull is built from a list of measured and predicted phases of these elements, in the same method. Most of those were relaxed by a learned potential and then loosely by DFT, which in a few left the potential's cell as it was.", "In our tests the cohesive energies of 22 transition metals missed by 0.4 eV per atom on average, and a compound carries its elements' errors in proportion.", "The states at the Fermi level are averaged over about 0.1 eV.", "A label such as Ni1 counts that element's sites, in the structure's order.", "Our list of phases has no other structure of this formula, so none was compared.", "r²SCAN puts the magnetic metals Cr, Fe and Co too low in energy beside many of their compounds, so one that has been made can seem unstable, most of all where that element is among its competing phases. In our tests, the formation energies of CoSb, Co₂P, Zr₂Co, HfCo₂, FeGe, FeSi and Cr₃Si lay about 0.1 to 0.2 eV per atom above measured ones, but those of Pt's alloys with Cr or Fe (CrPt₃, FePt, FePt₃ and Fe₃Pt) lay about as far below. r²SCAN puts grey tin, the reference for Sn, about 0.1 eV per atom too far below white tin, the metal (against the real difference in Mehl et al., arXiv:2010.07168). So a metal's formation energy can be about 0.1 eV too high for each Sn atom, as our fit to measured intermetallics also finds, with a wide scatter. That changes its energy above the hull only where elemental Sn is a competing phase.", "r²SCAN can give a metal moments that are too large, or that the real one lacks, and can choose the wrong order."], "structure": {"cell": {"a": 12.897, "b": 3.6, "c": 5.697, "beta": 105.81}, "sites": [["Fe", "4i", 0.2742, 0, 0.352], ["Ni", "4i", 0.0951, 0, 0.4669], ["Ni", "4i", 0.1852, 0, 0.9104], ["Ni", "4i", 0.3547, 0, 0.801], ["Ni", "4i", 0.4522, 0, 0.2857], ["Sn", "2a", 0, 0, 0]], "relaxed_in": "r²SCAN", "before_relaxation": {"source": "a calculated one from the Alexandria database", "space_group": "C2/m", "cell": {"a": 13.022, "b": 3.62, "c": 5.744, "beta": 105.6}, "sites": [["Fe", "4i", 0.2738, 0, 0.3533], ["Ni", "4i", 0.0953, 0, 0.4665], ["Ni", "4i", 0.1858, 0, 0.9091], ["Ni", "4i", 0.3549, 0, 0.8012], ["Ni", "4i", 0.4521, 0, 0.285], ["Sn", "2a", 0, 0, 0]]}}, "values": {"formation_energy_eV_per_atom": -0.065, "energy_above_hull_meV_per_atom": 78, "cohesive_energy_eV_per_atom": 4.59, "band_gap_eV": 0.0, "states_at_fermi_level_per_eV_per_atom": 0.71, "unenhanced_sommerfeld_coefficient_mJ_per_K2_per_mol_of_atoms": 1.67, "density_g_per_cm3": 9.13, "volume_Å3_per_atom": 11.57, "magnetic_order": "ferromagnetic", "kind_of_order_is_decided_in_this_method": true, "net_moment_μB_per_formula_unit": 10.42, "formation_energy_with_spin_orbit_eV_per_atom": -0.065, "band_gap_with_spin_orbit_eV": 0.0, "states_at_fermi_level_with_spin_orbit_per_eV_per_atom": 0.72, "dimensions_of_bonding": 3, "is_polar": false, "nearest_neighbours_Å": {"Ni–Ni": 2.42, "Fe–Ni": 2.43, "Ni–Sn": 2.57}, "neighbours": {"Fe": "10 Ni at 2.43 to 2.57 Å and 2 Fe at 2.65 Å [cuboctahedron]", "Ni1": "8 Ni at 2.46 to 2.58 Å, 3 Fe (2 at 2.49 and 1 at 2.57 Å) and 1 Sn at 2.61 Å [cuboctahedron]", "Ni2": "8 Ni at 2.43 to 2.58 Å, 3 Fe (1 at 2.46 and 2 at 2.49 Å) and 1 Sn at 2.57 Å [cuboctahedron]", "Ni3": "7 Ni at 2.43 to 2.70 Å, 3 Fe (2 at 2.44 and 1 at 2.48 Å) and 2 Sn at 2.62 Å [cuboctahedron]", "Ni4": "9 Ni at 2.42 to 2.70 Å, 1 Fe at 2.43 Å and 2 Sn at 2.61 Å [cuboctahedron]", "Sn": "12 Ni (2 at 2.57, 6 at 2.61 and 4 at 2.62 Å) [cuboctahedron]"}, "shortest_distances_of_other_pairs_Å": {"Fe–Sn": 3.56, "Sn–Sn": 3.6}, "lowest_mixture_of_other_formulas": [{"formula": "FeNi3", "space_group": "Pm-3m", "share_of_atoms": 0.691, "formation_energy_eV_per_atom": -0.13, "structure_is_from": "the Materials Project"}, {"formula": "Ni3Sn2", "space_group": "Pnma", "share_of_atoms": 0.227, "formation_energy_eV_per_atom": -0.215, "structure_is_from": "the Materials Project"}, {"formula": "FeNi8", "space_group": "I4/mmm", "share_of_atoms": 0.082, "formation_energy_eV_per_atom": -0.06, "structure_is_from": "Alexandria"}], "energy_above_that_mixture_meV_per_atom": 78}, "notes_on_the_results": {"notes": ["The formation energy is relative to ferromagnetic bcc Fe, ferromagnetic fcc Ni and grey Sn."]}, "run_times": {"relaxation_and_ground_state": ["The learned potential PET-OMat, first guess at the structure, which DFT may not use (11 atoms): 7 s on 4 vCPUs (AMD EPYC).", "r²SCAN single point, 2 runs (11 atoms): 12 s (80 k-points, spin-polarised) and 15 s (392 k-points, light settings) on 4 vCPUs (AMD EPYC).", "r²SCAN single point, 22 runs (spin-polarised): from 10 s (11 atoms, 392 k-points, light settings) to 81 s (44 atoms, 192 k-points) on 16 vCPUs (AMD EPYC), summing to 11 min.", "r²SCAN relaxation, 3 runs (spin-polarised): from 13 s (11 atoms, 336 k-points, 4 steps) to 2.1 min (44 atoms, 80 k-points, 5 steps) on 16 vCPUs, summing to 3.0 min.", "r²SCAN single point with band energies, 2 runs (11 atoms, 768 k-points, bands at 241 k-points, spin-polarised): 30 to 37 s each on 16 vCPUs (AMD EPYC).", "r²SCAN single point with density of states (11 atoms, 196 k-points, 1,568-point k-mesh for the density of states, spin-polarised): 38 s on 16 vCPUs (AMD EPYC).", "r²SCAN+SOC single point with density of states (11 atoms, 196 k-points, 1,568-point k-mesh for the density of states): 87 s on 16 vCPUs (AMD EPYC).", "Together these used 4.5 vCPU-hours."]}}